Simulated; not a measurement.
{"formula": "SrRh2", "space_group": "Fd-3m", "property": "Bader charges", "method": {"name": "r²SCAN, with Bader's analysis of the density", "program": "our DFT code", "known_error": "In our tests on over 100 crystals, our DFT code's and VASP's mean charges of an element differed by 0.01 e in the median, and by about 0.3 e at most, in perchlorates, where our DFT code's match a calculation with all the electrons."}, "notes": ["A Bader charge is not an oxidation state: in a salt it's usually smaller, and in an alloy it also counts how the atoms share the space.", "Our own script averages the atoms' charges, and gives any maximum of the density on a bond between two like atoms of a non-metal or metalloid to those atoms.", "Electrons between the atoms, as in an electride, count as an atom's unless the density has a maximum there."], "caution": "The crystal's structure or ground state is in some doubt; see the notes after the results.", "values": {"mean_charges_e": {"Sr": 1.29, "Rh": -0.64}, "mean_basin_volumes_Å3": {"Sr": 16.5, "Rh": 20.2}}, "structure": {"origin_choice": 2, "cell": {"a": 7.694}, "sites": [["Sr", "8a", 0.125, 0.125, 0.125], ["Rh", "16d", 0.5, 0.5, 0.5]], "relaxed_in": "r²SCAN", "starting_structure": "a measured one from the Crystallography Open Database"}, "ground_state": {"method": "r²SCAN", "program": "our DFT code", "energy_above_hull_meV_per_atom": 0, "magnetic_order": "ferromagnetic"}, "notes_on_the_results": {"notes": ["The remaining notes are on the crystal's structure and ground state.", "DFT often gives a metal weak moments that the real one lacks, so this one's may not be real."]}, "run_times": {"this_property": ["Our DFT code, r²SCAN single point with Bader charges (6 atoms, 9×9×9 k-mesh, spin-polarised): 12 s on 4 vCPUs (AMD EPYC)."]}}